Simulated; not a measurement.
{"formula": "Y3Cu3Sb4", "space_group": "I-43d", "property": "point defect", "of": {"defect": "V on Cu's site"}, "method": {"name": "DD-RSH-CAM supercell at one k-point, with the atoms held where r²SCAN left them after a search in PBEsol, and corrected for its size", "program": "Our DFT code for the hybrid's energies, with VASP 6.6.1 for the search and the defect's orbitals, our DFT code for the band gap and the permittivities, our DFT code for the step to the valence-band top, and pydefect 0.10.1 for the correction", "known_error": "Only four levels of V to Ni in semiconductors were checked, which were 0.5 eV from measured ones on average and up to 1.2. Any check of this hybrid's levels against measurement, here or in the notes, used r²SCAN's step from the supercell's highest filled level to the valence-band top. None was repeated with the hybrid's own step, which is used here. That step is calculated in our DFT code. Those checks against measurement, and any on this hybrid's levels in the notes, took its energies from VASP, and weren't repeated with our DFT code's, which are used here."}, "notes": ["Those differ slightly, which adds to the error of any difference between the runs, and can by itself fail a check.", "Charges from +4 to −2 were calculated, in a supercell of 60 atoms whose images lie 9.6 Å apart. There, at one mean-value k-point, away from Γ, VASP relaxed 40 defect structures with PBEsol, and then, with r²SCAN, the best at each charge that the defect held. A relaxation stops, often at its first step in the second functional, once it is predicted to gain under 4 meV more in the first or 8 meV in the second, and that gain is counted. One that runs out of steps may have up to 50 meV left. The size correction (after Kumagai and Oba) uses a static permittivity of 28, from our DFT code's perturbation theory with r²SCAN. That functional gives this crystal a direct gap of only 0.48 eV, so the permittivity is a rough one, from a coarse k-mesh that avoids the points of high symmetry.", "Where V has a partly filled d or f shell, its levels are less sure, since its structures and spins come from semilocal functionals, and a hybrid too can misplace such a shell.", "Only the nearest neighbours are listed, so longer bonds may be left out."], "caution": "Some of these results are doubtful; see the notes after them.", "structure": {"cell": {"a": 9.569}, "sites": [["Y", "12a", 0.375, 0, 0.25], ["Cu", "12b", 0.875, 0, 0.25], ["Sb", "16c", 0.0782, 0.0782, 0.0782]], "relaxed_in": "r²SCAN", "starting_structure": "a calculated one from the Materials Project"}, "values": {"host_band_gap_eV": 0.42, "stable_charges": [0, -1], "transition_levels": [{"charges": "0/-1", "above_valence_band_eV": null, "below_conduction_band_eV": null}]}, "ground_state": {"method": "r²SCAN", "program": "our DFT code", "energy_above_hull_meV_per_atom": 8, "magnetic_order": "none"}, "notes_on_the_results": {"notes": ["VASP then ran DD-RSH-CAM on four of the defect's structures and on the perfect cell, with the atoms held. Those are the states that were stable in r²SCAN or might become so, with any other spin that lay lowest in PBEsol but that neither of the two could hold, and the hybrid hasn't tested any other charge. The valence-band top is the perfect cell's highest level, moved by DD-RSH-CAM's own step from its k-point to the true top, and the gap of 0.4 eV is DD-RSH-CAM's by our DFT code. These values leave out spin–orbit coupling, which narrows the ground state's gap by 0.09 eV. The step from the perfect cell's highest filled level to the valence-band top is 0.18 eV, by two DD-RSH-CAM runs in our DFT code on r²SCAN's structures: the perfect supercell at its one k-point, and the crystal's own cell on a k-mesh. Having only one k-point shifts that level, usually downwards through the exact exchange, and counting the step from it cancels that error. DD-RSH-CAM's share of exact exchange falls from 100% at short range to 4% at long range, which is the inverse of the crystal's electronic permittivity, and is half way between at 0.4 Å. In our tests DD-RSH-CAM gives Cu₂O its measured gap, but makes those of CuCl, CuBr and CuI 0.5 to 0.8 eV too wide. Our DFT code then ran each of VASP's DD-RSH-CAM supercells again, with its own PAW files, starting from VASP's spins, and sought no other spin. The hybrid's energies and forces, the potentials for its size corrections and the perfect cell's levels are all our DFT code's. VASP's runs give only the shapes and heights of the defect's orbitals, which decide whether a state counts, and the atoms' shares of the spin.", "A carrier that is widely spread in r²SCAN isn't shown to be localised in the hybrid. In so small a cell its exchange with itself and the size correction then make its level too deep, so that isn't settled. In our tests such acceptors came out 0.15 to 0.35 eV deeper than measured.", "As the Fermi level rises through the gap, the defect's charge goes from 0 to −1. (0/−1) isn't settled, and came out 0.35 eV above the valence-band top and 0.07 eV below the conduction-band bottom. No positive state was found to be stable in the gap.", "Counting from the valence-band top, the study from r²SCAN's energies, in HSE06's gap of 0.6 eV, has (0/−1) at 0.19 eV. That puts (0/−1) 0.44 eV below HSE06's conduction-band bottom.", "At a charge of 0, with four unpaired electrons and 79% of the atoms' spin on one V, it has 4 Sb at 2.66 to 2.75 Å and 4 Y at 2.98 to 3.02 Å, where Cu had 4 Sb at 2.65 Å and 4 Y at 2.93 Å. At a charge of −1, with five unpaired electrons and 72% of the atoms' spin on one V, it has 4 Sb at 2.74 Å and 4 Y at 2.97 Å, where Cu had 4 Sb at 2.65 Å and 4 Y at 2.93 Å.", "In DD-RSH-CAM some of the charge is in a band at a charge of +3 and +2, so those are left out.", "The remaining notes are on the crystal's structure and ground state.", "In r²SCAN, a gap as narrow as this crystal's is often half the real one, or less."]}, "run_times": {"this_property": ["Our DFT code, r²SCAN DFPT permittivity and Born charges with their ground state (20 atoms, 5×5×5 k-mesh, further k-points of its own for the field's response): 1.7 min on 16 vCPUs (AMD EPYC).", "Our DFT code, RPA@r²SCAN dielectric matrix at one q-point with its ground state (20 atoms, 1 k-point, 1,828 empty bands, 150 eV screening cutoff): 60 s on 16 vCPUs (AMD EPYC).", "Our DFT code, DD-RSH-CAM single point (20 atoms, 32 k-points): 2.7 min on 16 vCPUs (AMD EPYC).", "Our DFT code, DD-RSH-CAM's screened stand-in single point with band energies (20 atoms, 32 k-points, bands at 1 k-point): 3.3 min on 16 vCPUs (AMD EPYC).", "Our DFT code, r²SCAN single point (20 atoms, 3×3×3 k-mesh): 8 s on 4 vCPUs (Intel Xeon 6975P-C).", "Our DFT code, HSE06 single point with band energies (20 atoms, 32 k-points, bands at 1 k-point): 2.5 min on 16 vCPUs (AMD EPYC).", "Our DFT code, r²SCAN single point with band energies (20 atoms, 4×4×4 k-mesh, bands at 4 k-points): 22 s on 4 vCPUs (AMD EPYC).", "Our DFT code, r²SCAN DFPT permittivity and Born charges with their ground state (20 atoms, 3×3×3 k-mesh): 4.9 min on 16 vCPUs (AMD EPYC).", "Our DFT code, r²SCAN DFPT Γ-point phonons with their ground state (20 atoms, 3×3×3 k-mesh): 21 min on 16 vCPUs (AMD EPYC).", "pydefect, finite-size charge corrections, 45 runs: 2 to 4 s each on 4 vCPUs, summing to 1.9 min.", "Our DFT code, DD-RSH-CAM single point of the perfect supercell for the step to the valence-band top (60 atoms, 1 k-point): 29 s on 16 vCPUs (Intel Xeon).", "Our DFT code, DD-RSH-CAM single point with band edges for the step to the valence-band top (20 atoms, 64 k-points): 69 s on 16 vCPUs (Intel Xeon).", "Our DFT code, DD-RSH-CAM single point of a supercell, 5 runs (60 atoms, 1 k-point): from 7.1 min to 28 min (both of those: spin-polarised) on 4 vCPUs (Intel Xeon), summing to 79 min.", "Its runs, timed or not, include those on the perfect crystal, and the semilocal search for the defect's structures."]}}